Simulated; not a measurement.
{"material": "amorphous Ta₇₆Zr₁₃Hf₁₁ oxide", "family": "amorphous high-κ oxides", "design": {"base": "Ta", "second": "Zr", "second_percent": 13, "third": "Hf", "third_percent": 11, "fourth": null, "fourth_percent": 0, "nitrogen": 0}, "nominal_atomic_percent": {"Hf": 3.25, "O": 70.41, "Ta": 22.49, "Zr": 3.85}, "method": "One cell of this glass, which learned potentials quenched from the melt and DFT then relaxed. One cell's values scatter about the glass's. Springs kept the hot anions from pairing. So fast a quench leaves more disorder than a real glass has, and the composition may really crystallise or unmix. VASP then calculated the cells in r²SCAN+rVV10 at one k-point, without spin. A cell counts as relaxed if no force is over 0.15 eV/Å. A learned potential proposes how the ions follow a strain or a field, and directions in which it slides are pinned. That can leave one cell's modulus a fifth too high. The moduli are Voigt's averages, an upper bound. Neighbours are counted within 1.32 times the cation's usual distance to its three nearest anions, and their means are over the cations. The mean bond length averages each kind of bond's median. The formation energy is from the elements' crystals and molecules, whose runs had their own cutoff and k-meshes, with no correction. The electrons' responses are plain r²SCAN's. The spectrum is of independent electrons on a finer mesh, with the empty bands raised by HSE06's shift. Tauc's line is fitted where α is 30,000 to 200,000 per cm, and no gap is given where it ends well below the cells' lowest transitions. The index is at 633 nm, from ε∞ in a finite field, with that spectrum's dispersion.", "check_against_measurements": {"summary": "Against measurements on dense films and bulk glasses of oxides and oxynitrides, this method's mean error, and its root-mean-square error in a change, were: density 1% low and 5% (45 cases); Young's modulus 18% low and 21% (29 cases); index 1% high and 3% (34 cases); dielectric constant κ 3% low and 37% (76 cases); Tauc gap 13% low and 23% (31 cases, and 1 with no value). Over amorphous materials of all sorts, they were 1% high and 2% for 50 bond lengths, and 1% high and 13% for 53 coordination numbers. No formation energy or thermal conductivity was compared.", "properties": {"density": {"bar": "met", "least_change_taken_as_resolved": "12%"}, "Young's modulus": {"bar": "missed, with an error in a change of 21% (23% among films), against a bar of 11% and 64% for predicting no change", "least_change_taken_as_resolved": "26%"}, "refractive index": {"bar": "missed, with an error in a change of 4.1% among films, against a bar of 3.5% and 19% for predicting no change", "least_change_taken_as_resolved": "7%"}, "dielectric constant κ": {"bar": "missed, with an error in a change of 37% (45% among films), against a bar of 15% and 90% for predicting no change", "least_change_taken_as_resolved": "57%"}, "Tauc gap": {"bar": "missed, with an error in a change of 23%, against a bar of 9% and 39% for predicting no change", "least_change_taken_as_resolved": "26%"}, "mean bond length": {"bar": "missed, with an error in a change of 2.7% among films, against a bar of 2% and 22% for predicting no change", "least_change_taken_as_resolved": "4%"}, "mean coordination number": {"bar": "missed, with an error in a change of 13% (15% among films), against a bar of 10% and 69% for predicting no change", "least_change_taken_as_resolved": "17%"}}}, "atoms_in_the_cell": {"Hf": 3, "O": 69, "Ta": 22, "Zr": 4}, "density_g_per_cm3": 7.785, "youngs_modulus_gpa": 111.023, "mean_coordination": 5.897, "mean_bond_length_angstrom": 2.012, "formation_energy_ev_per_atom": -3.171, "static_dielectric_constant": 20.267, "refractive_index": 2.149, "tauc_gap_ev": 4.842, "bulk_modulus_gpa": 90.862, "shear_modulus_gpa": 42.822, "electronic_dielectric_constant": 4.435, "hse06_gap_between_levels_at_gamma_ev": 4.857, "failures": [], "structure_from_the_learned_potential": {"cubic_cell_side_angstrom": 10.922, "positions_angstrom": {"Hf": [[3.748, 7.08, 1.94], [1.212, 8.718, 4.145], [10.228, 3.055, 4.581]], "O": [[10.588, 0.058, 10.418], [0.854, 4.295, 8.873], [7.557, 0.736, 3.943], [4.961, 9.029, 4.859], [1.91, 5.984, 7.051], [0.614, 2.092, 3.219], [5.786, 3.933, 6.955], [4.336, 7.499, 7.218], [2.679, 10.017, 10.897], [3.308, 3.333, 8.075], [0.58, 8.81, 6.557], [8.161, 7.855, 7.486], [1.764, 0.405, 1.911], [6.278, 2.479, 2.067], [3.611, 0.82, 9.128], [6.199, 9.609, 7.085], [9.937, 7.585, 10.395], [2.608, 7.903, 5.564], [5.515, 8.826, 9.39], [8.118, 3.068, 5.5], [10.309, 6.608, 7.672], [2.694, 2.257, 5.239], [2.673, 4.211, 10.551], [1.592, 1.563, 10.394], [5.253, 3.078, 10.203], [7.252, 4.283, 0.258], [3.856, 0.561, 3.208], [8.412, 4.843, 7.669], [1.06, 0.599, 7.662], [6.527, 7.09, 0.402], [2.028, 7.059, 0.896], [4.667, 8.723, 1.259], [4.775, 1.2, 6.85], [3.551, 4.727, 5.567], [9.418, 5.028, 9.902], [8.828, 3.314, 3.03], [1.541, 10.625, 4.857], [8.229, 6.009, 2.225], [9.827, 0.158, 2.154], [9.321, 10.523, 7.585], [5.385, 2.536, 4.749], [7.96, 1.436, 0.135], [10.371, 2.79, 0.786], [3.927, 1.557, 0.789], [2.972, 6.459, 3.709], [9.458, 2.183, 8.745], [10.917, 8.376, 2.433], [7.935, 9.533, 10.177], [6.259, 6.576, 5.975], [1.038, 9.057, 8.951], [8.094, 8.177, 4.388], [8.7, 5.89, 5.184], [6.417, 0.698, 9.157], [6.718, 4.674, 4.18], [6.956, 6.445, 9.06], [10.107, 9.515, 4.802], [0.334, 6.937, 4.771], [10.664, 5.574, 1.478], [7.548, 9.153, 1.972], [2.408, 6.99, 9.195], [10.22, 1.224, 5.373], [10.544, 3.675, 6.494], [5.623, 10.804, 0.766], [4.553, 5.455, 9.162], [3.214, 9.71, 7.971], [0.881, 4.365, 4.378], [4.591, 5.531, 1.011], [5.493, 6.932, 3.363], [2.734, 9.012, 2.765]], "Ta": [[6.553, 8.961, 0.396], [2.185, 8.095, 7.644], [7.358, 6.49, 3.719], [1.871, 5.678, 5.123], [10.073, 3.838, 8.262], [9.017, 6.666, 8.979], [1.831, 10.723, 9.308], [3.63, 10.43, 1.567], [3.309, 2.478, 10.179], [4.544, 7.393, 5.143], [5.105, 10.819, 8.089], [2.169, 1.144, 3.852], [6.147, 1.732, 0.356], [0.199, 7.249, 0.975], [5.846, 5.396, 10.56], [0.121, 1.099, 1.085], [4.191, 3.028, 6.275], [7.286, 4.688, 6.16], [2.621, 5.133, 8.841], [6.993, 2.547, 3.846], [10.767, 10.751, 6.46], [6.136, 7.862, 7.872]], "Zr": [[8.735, 0.342, 9.453], [9.063, 4.306, 1.17], [9.592, 7.644, 5.891], [8.617, 10.063, 3.389]]}}, "structure_relaxed_by_dft": {"cubic_cell_side_angstrom": 10.848, "positions_angstrom": {"Hf": [[3.745, 6.986, 1.924], [1.222, 8.675, 4.106], [10.144, 3.086, 4.54]], "O": [[10.663, 10.827, 10.372], [0.855, 4.181, 8.815], [7.504, 0.735, 3.899], [4.914, 9.01, 4.887], [1.866, 5.927, 7.022], [0.643, 2.089, 3.073], [5.779, 3.897, 6.968], [4.263, 7.428, 7.183], [2.752, 9.952, 10.8], [3.299, 3.349, 8.032], [0.569, 8.783, 6.499], [8.065, 7.782, 7.439], [1.812, 0.302, 1.963], [6.27, 2.452, 2.005], [3.366, 0.893, 8.965], [6.126, 9.55, 7.127], [9.842, 7.542, 10.349], [2.561, 7.828, 5.543], [5.394, 8.686, 9.401], [8.075, 3.065, 5.452], [10.274, 6.651, 7.633], [2.644, 2.309, 5.213], [2.622, 4.208, 10.507], [1.56, 1.589, 10.501], [5.167, 3.157, 10.174], [7.247, 4.176, 0.199], [3.909, 0.596, 3.21], [8.396, 4.851, 7.606], [1.003, 0.62, 7.662], [6.495, 6.985, 0.41], [2.054, 7.044, 0.864], [4.67, 8.618, 1.241], [4.682, 1.19, 6.759], [3.563, 4.759, 5.546], [9.392, 4.985, 9.825], [8.766, 3.306, 2.991], [1.588, 10.565, 4.854], [8.218, 6.016, 2.184], [9.746, 0.154, 2.075], [9.234, 10.413, 7.46], [5.342, 2.578, 4.702], [7.923, 1.317, 0.017], [10.257, 2.78, 0.729], [3.978, 1.473, 0.703], [2.929, 6.407, 3.681], [9.405, 2.098, 8.642], [0.019, 8.343, 2.415], [7.861, 9.411, 9.991], [6.188, 6.516, 5.948], [0.951, 8.969, 8.91], [8.008, 8.17, 4.41], [8.658, 5.88, 5.13], [6.007, 0.724, 9.24], [6.689, 4.677, 4.127], [6.902, 6.345, 9.002], [10.075, 9.472, 4.722], [0.318, 6.899, 4.742], [10.662, 5.533, 1.48], [7.598, 8.977, 1.922], [2.322, 6.951, 9.176], [10.205, 1.243, 5.247], [10.492, 3.71, 6.428], [5.683, 10.693, 0.914], [4.492, 5.488, 9.104], [3.137, 9.637, 7.911], [0.88, 4.334, 4.242], [4.589, 5.407, 1.058], [5.446, 6.916, 3.348], [2.804, 8.918, 2.786]], "Ta": [[6.519, 8.856, 0.381], [2.124, 8.019, 7.608], [7.323, 6.488, 3.672], [1.831, 5.633, 5.08], [9.996, 3.778, 8.217], [8.943, 6.642, 8.916], [1.691, 10.648, 9.348], [3.69, 10.334, 1.572], [3.259, 2.479, 10.084], [4.487, 7.356, 5.112], [4.894, 10.724, 8.011], [2.221, 1.145, 3.828], [6.113, 1.686, 0.267], [0.223, 7.218, 0.956], [5.795, 5.283, 10.484], [0.204, 1.188, 1.221], [4.185, 3.048, 6.224], [7.241, 4.683, 6.11], [2.582, 5.109, 8.793], [6.951, 2.539, 3.764], [10.715, 10.706, 6.386], [6.049, 7.783, 7.869]], "Zr": [[8.876, 0.222, 9.424], [9.03, 4.32, 1.133], [9.519, 7.642, 5.869], [8.56, 9.99, 3.339]]}}, "run_times": ["melt and quench on the learned potential PET-MAD-S 1.6 (with VASP's single points, to correct its pressure), 6 runs (98 atoms): 4,990 to 9,103 s each on 4 vCPUs (AMD EPYC, Intel Xeon).", "r²SCAN+rVV10 relaxation in VASP, 6 runs (98 atoms): 226 to 2,186 s each on 16 vCPUs (AMD EPYC).", "r²SCAN response to a field in VASP, 4 runs (98 atoms): 1,248 to 2,704 s each on 16 vCPUs (AMD EPYC, Intel Xeon).", "r²SCAN+rVV10 force constants in VASP, 4 runs (98 atoms): 783 to 873 s each on 16 vCPUs (AMD EPYC).", "r²SCAN+rVV10 elastic constants in VASP, 6 runs (98 atoms): 539 to 1,638 s each on 16 vCPUs (AMD EPYC, Intel Xeon).", "HSE06 levels in VASP, 4 runs (98 atoms): 313 to 494 s each on 16 vCPUs (AMD EPYC, Intel Xeon).", "r²SCAN optical spectrum in VASP, 4 runs (98 atoms): 645 to 901 s each on 16 vCPUs (AMD EPYC, Intel Xeon)."]}